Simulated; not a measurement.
{"formula": "HfTiZnAl", "space_group": "P4mm", "property": "magnetic ground state among collinear orders", "method": {"name": "r²SCAN", "program": "dft", "known_error": "On metals with no moment on V to Ni or in an f shell in our tests, it told rightly whether a magnet has a net moment or is an antiferromagnet in 4 of 7, gave moments to 7 of 18 that have no magnetic order, and made weak magnets' moments several times too large. Its competing phases and elements may have used any of our builds. Put on one zero, their energies agreed within 0.13 meV per atom in nine of ten, but about one magnetic run in fifty ended in another state."}, "notes": ["The moments are spins alone, and a site's is that within a sphere whose radius is about 0.4 of its atom's shortest bond.", "The values with spin–orbit coupling rest on a further run, with no atom moved and the spins started along c. All the others leave it out.", "The polarisation is averaged over about 0.1 eV.", "r²SCAN can give a metal moments that are too large, or that the real one lacks, and can choose the wrong order."], "caution": "Some of these results are doubtful; see the notes after them.", "values": {"magnetic_order": "ferromagnetic", "kind_of_order_is_decided_in_this_method": false, "net_moment_μB_per_formula_unit": 1.08, "magnetisation_T": 0.19, "site_moments_μB": {"Hf": 0.06, "Ti": 0.77}, "spin_polarisation_at_fermi_level_percent": 15, "with_spin_orbit": {"sizes_of_spin_moments_μB": {"Ti": 0.77}, "net_spin_moment_μB_per_formula_unit": 1.06}, "without_it_on_the_same_k_points": {"sizes_of_spin_moments_μB": {"Ti": 0.77}, "net_spin_moment_μB_per_formula_unit": 1.06}, "list_of_orders": [{"order": "parallel spins", "energy_meV_per_magnetic_atom": 0}, {"order": "spins opposed in none of the Ti–Ti pairs at 2.93 Å, none at 4.15 Å and all at 7.91 Å", "energy_meV_per_magnetic_atom": 0.6}, {"order": "spins opposed in 1/4 of the Ti–Ti pairs at 2.93 Å, half at 4.15 Å and none at 7.91 Å", "energy_meV_per_magnetic_atom": 11.9}, {"order": "spins opposed in half of the Ti–Ti pairs at 2.93 Å, half at 4.15 Å and all at 7.91 Å (0.6 μB on Ti)", "energy_meV_per_magnetic_atom": 23}, {"order": "spins opposed in all of the Ti–Ti pairs at 2.93 Å, none at 4.15 Å and none at 7.91 Å (0.4 μB on Ti)", "energy_meV_per_magnetic_atom": 47}]}, "structure": {"cell": {"a": 2.929, "c": 7.931}, "sites": [["Hf", "1a", 0, 0, 0], ["Ti", "1a", 0, 0, 0.4914], ["Zn", "1b", 0.5, 0.5, 0.2555], ["Al", "1b", 0.5, 0.5, 0.7375]], "relaxed_in": "r²SCAN", "starting_structure": "a calculated one from the Alexandria database"}, "ground_state": {"method": "r²SCAN", "program": "dft", "energy_above_hull_meV_per_atom": 78}, "notes_on_the_results": {"notes": ["By their coarse meshes of k-points, the list's energies can be several meV off.", "The magnetic order is undecided, since the lowest states are too close to rank with confidence. One of them has opposed spins and no net moment, and the values are for another.", "This is the lowest state found from nine collinear starts. The list's distances and energies, per Ti, are from rougher runs with fewer k-points, on the structure relaxed from parallel spins. With the full k-points, and relaxed only where that promised a gain, the best other state lies 3.3 meV per Ti higher. The list leaves out further states, from +28 up."]}}